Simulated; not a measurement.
{"formula": "C7H5N3O", "space_group": "P2_1/c", "property": "Bader charges", "method": {"name": "r²SCAN+rVV10, with Bader's analysis of the density", "program": "our DFT code", "known_error": "In our tests on over 100 crystals, our DFT code's and VASP's mean charges of an element differed by 0.01 e in the median, and by about 0.3 e at most, in perchlorates, where our DFT code's match a calculation with all the electrons."}, "notes": ["Sites are numbered by element in the order of the structure's list, and are given only where an element's atoms differ by 0.05 e or more.", "A Bader charge is not an oxidation state: in a salt it's usually smaller, and in an alloy it also counts how the atoms share the space.", "Our own script averages the atoms' charges, and gives any maximum of the density on a bond between two like atoms of a non-metal or metalloid to those atoms.", "The remaining notes are on the crystal's structure and ground state.", "The gap in r²SCAN+rVV10 is typically 20 to 30% too narrow, by our tests."], "structure": {"cell": {"a": 3.611, "b": 13.691, "c": 12.813, "beta": 90.46}, "sites": [["C", "4e", 0.0491, 0.1466, 0.3857], ["C", "4e", 0.0505, 0.6656, 0.5503], ["C", "4e", 0.1033, 0.2362, 0.0138], ["C", "4e", 0.1075, 0.7122, 0.1836], ["C", "4e", 0.1596, 0.6911, 0.6515], ["C", "4e", 0.3265, 0.6179, 0.7206], ["C", "4e", 0.3931, 0.5219, 0.6815], ["H", "4e", 0.0941, 0.0711, 0.3637], ["H", "4e", 0.0864, 0.5923, 0.5204], ["H", "4e", 0.1948, 0.2185, 0.0922], ["H", "4e", 0.1919, 0.6882, 0.2606], ["H", "4e", 0.3136, 0.1078, 0.5608], ["O", "4e", 0.4211, 0.0699, 0.6295], ["N", "4e", 0.153, 0.1715, 0.4827], ["N", "4e", 0.4569, 0.0551, 0.149], ["N", "4e", 0.4276, 0.6418, 0.8149]], "relaxed_in": "r²SCAN+rVV10", "starting_structure": "a measured one from the Crystallography Open Database"}, "values": {"mean_charges_e": {"C": 0.39, "H": 0.21, "O": -0.72, "N": -1.03}, "charges_of_unlike_sites_e": {"C1": 0.54, "C2": -0.01, "C3": 0.55, "C4": 0.0, "C5": -0.01, "C6": 0.73, "C7": 0.95, "H1": 0.11, "H2": 0.09, "H3": 0.12, "H4": 0.12, "H5": 0.62, "N1": -1.34, "N2": -1.25, "N3": -0.48}, "mean_basin_volumes_Å3": {"C": 9.4, "H": 5.1, "O": 16.0, "N": 16.6}}, "ground_state": {"method": "r²SCAN+rVV10", "program": "our DFT code", "energy_above_hull_meV_per_atom": 379, "magnetic_order": "none"}, "notes_on_the_results": {"notes": ["The remaining notes are on the crystal's structure and ground state.", "Its volume ends 6% smaller than in the measured structure from which it began. The calculation leaves out thermal and zero-point expansion."]}, "run_times": {"this_property": ["Our DFT code, r²SCAN+rVV10 single point with Bader charges (64 atoms, 64 k-points): 39 s on 16 vCPUs (AMD EPYC)."]}}